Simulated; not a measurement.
{"film": "amorphous In–Ga oxide (In:Ga = 3:1)", "defect": "one added H", "method": "Plane-wave PAW DFT in VASP 6.6.1, with the potentials In_d, Ga_d_GW, Zn, O and H, at 450 eV, in a periodic amorphous cell of about 72 metal atoms, made self-consistent at the one k-point (¼, ¼, ¼). Each run begins with a rough one in PBEsol, which in a charged cell gives a BRMIX warning, as it starts from neutral atoms. Every run is a single point at a structure that r²SCAN relaxed in our DFT code, in a cell that a learned potential had quenched. A defect's structure is a minimum from a search about one site. It needn't be the lowest there, nor its charge the stable one. The cell has one defect for about 100 O, and a uniform background cancels any charge. Its O are matched to the perfect film's by the least movement, which also names any vacant site, and a distance from the defect is from the nearest of that site and its H. The O K edge is the absorption of X-rays by one O's 1s electron, in the dipole approximation, as the mean of three polarisations. The cell is made self-consistent, without spin, with a whole 1s electron or half of one taken from that O and from the cell, in the meta-GGA r²SCAN or LAK. With that density held, the empty levels are found at four special k-points. A line's energy is its level, plus the cost in total energy of the whole hole in the same functional, plus one constant for each method, which puts crystalline ZnO's highest peak at 537.6 eV, the median of seven published spectra, which span 1.1 eV. Lines are Gaussians, 1 eV wide at half height, and there are no vibrations or excitations of a second electron. Everything is for 528 to 548 eV. The edge is where the cross-section first reaches 0.25 Mb, the mean energy is weighted by it, and a peak is a maximum that stands out by 3% of the highest. An initial-state shift is the depth of r²SCAN's 1s level with no hole, less the mean in the perfect cell. For that, the levels of the half of the atoms that lie furthest from the defect are aligned with the perfect cell's. The O is the hydroxyl's, or at a vacancy the one within 4 Å whose level the vacancy changes most, up or down. It's compared with the O at the same site of the perfect film. A film's spectrum would be the mean over all its O. The initial-state shifts aren't corrected for the charged defect's periodic images or background. In, Ga and Zn count as bonded to O within 2.65, 2.35 and 2.5 Å, and to H within 2.45, 2.2 and 2.25, and H to O within 1.3.", "film's_making": "The film is modelled by 8 cubic, periodic and stoichiometric cells of 180 atoms, with no surface and no hydrogen of their own. A learned potential cooled each from a melt, at 10 K/ps from 1,900 to 700 K, at no pressure. r²SCAN relaxed the cells to zero pressure, though a cube keeps a shear stress of about 1 GPa, and aged them: it put a vacancy (neutral, and +2) or a proton at each O, or a hydride beside each metal atom, relaxed, undid that and relaxed again, and kept any form that was over 0.04 eV lower with no O–O or metal–metal bond. A wider search can still find lower ones. A sputtered or ALD film isn't made so, and its structure may differ.", "known_errors": "At three sites in r²SCAN with a whole hole, a 3×3×3 mesh in place of the four k-points changed the cross-section by 1% on average, and moved the edge and peaks by at most 0.1 eV, though a faint peak can come or go. No larger cell was tried, and no second code has repeated a spectrum.", "lab_check": "Six measured peaks of crystalline β-Ga₂O₃, In₂O₃ and Mg(OH)₂ were compared with our nearest ones. On the scale that we had fixed beforehand, from the highest peaks of ZnO and MgO, r²SCAN's with a whole hole were 1.0 eV off on average, or 30% of the peaks' spacing, which misses our bar of 15%. That matched different peaks of MgO, so after seeing the spectra we set the scale here on ZnO alone. On it the miss is 0.5 eV (15%) with a whole hole in either functional, which is no fresh test. Half a hole does as well on the oxides, but gives no separate first peak in the hydroxide. The heights weren't checked, and we found no measured spectrum of a film like these or of a defect.", "series": "O K edges: added H atoms in amorphous In–Ga oxide (In:Ga = 3:1)", "cell": {"name": "cell 6, site 129", "atoms_with_no_defect": "In54 Ga18 O108", "side_Å": 13.28, "film's_density_g/cm³": 6.51}, "charge": "+1", "hydrogen_is": "a hydroxyl", "atoms_within_4_Å_of_the_defect_or_described_below,_by_their_numbers_in_this_cell,_xyz_in_Å": "H 180: 0.00 0.00 0.00; O 112: 0.40 -0.81 0.38; O 150: -0.66 1.74 -0.65; In 50: -0.49 0.44 2.32; O 129: -2.21 0.03 1.08; O 98: 1.30 1.42 1.63; In 51: 1.17 1.64 -1.57; In 42: -0.46 -2.35 -1.01; In 47: 2.62 -0.17 1.02; In 4: -2.55 0.79 -1.21; O 94: -1.94 -1.19 -2.10; O 165: 2.84 0.42 -1.18; O 179: 0.08 0.53 -3.17; O 91: 1.29 -2.08 -2.15; O 102: -0.52 -1.74 3.04; In 14: -1.47 3.18 0.61; O 92: -1.75 -3.09 0.53; O 130: -1.76 2.20 2.54; O 115: 3.11 -2.22 0.84; In 38: -3.24 -1.77 1.30; O 87: 0.76 -3.86 0.03; In 37: -0.15 -3.47 1.85; Ga 68: -1.10 -0.73 -3.74", "O": "atom 112", "is": "a hydroxyl's O", "neighbours_(and_how_many_O_each_metal_has)": "In at 2.24 Å (6 O), In at 2.40 Å (6 O), In at 2.47 Å (6 O); H at 0.977 Å", "from_the_defect_Å": 0.98, "in_the_perfect_film": "In at 2.19 Å (6 O), In at 2.23 Å (6 O), In at 2.29 Å (6 O), In at 2.36 Å (6 O)", "moved_from_there_Å": 0.58, "initial-state_shift_in_r²SCAN_eV": 0.71, "of_which_the_change_from_the_perfect_film_eV": 1.01, "absorption_in_the_perfect_film": {"cross-section_in_Mb_at_every_0.5_eV_from_528_eV": {"r²SCAN, whole hole": "0.00 0.00 0.00 0.01 0.03 0.08 0.21 0.45 0.81 1.02 0.87 0.74 0.63 0.45 0.42 0.51 0.60 0.69 0.75 0.75 0.78 0.91 0.89 0.73 0.55 0.40 0.34 0.34 0.38 0.39 0.36 0.32 0.30 0.32 0.34 0.33 0.29 0.30 0.31 0.30 0.30", "r²SCAN, half a hole": "0.00 0.00 0.01 0.03 0.07 0.15 0.28 0.53 0.88 0.99 0.95 0.94 0.70 0.52 0.52 0.57 0.65 0.78 0.80 0.77 0.94 1.17 1.19 0.98 0.70 0.51 0.46 0.47 0.49 0.47 0.41 0.36 0.36 0.40 0.39 0.34 0.34 0.36 0.34 0.34 0.34", "LAK, whole hole": "0.00 0.00 0.00 0.01 0.03 0.09 0.22 0.46 0.81 0.98 0.83 0.73 0.64 0.45 0.41 0.50 0.59 0.67 0.71 0.69 0.73 0.86 0.86 0.72 0.55 0.40 0.33 0.34 0.37 0.39 0.36 0.32 0.30 0.32 0.34 0.32 0.28 0.29 0.30 0.29 0.30"}, "peaks_in_eV_(and_Mb)": {"r²SCAN, whole hole": "532.5 (1.02), 538.7 (0.93), 542.4 (0.39), 545.1 (0.34)", "r²SCAN, half a hole": "532.4 (0.99), 536.8 (0.81), 538.8 (1.21), 542.1 (0.50), 544.7 (0.40)", "LAK, whole hole": "532.4 (0.98), 538.7 (0.89), 542.4 (0.39), 545.0 (0.34)"}, "edge_eV": {"r²SCAN, whole hole": 531.11, "r²SCAN, half a hole": 530.9, "LAK, whole hole": 531.08}, "mean_energy_eV": {"r²SCAN, whole hole": 538.05, "r²SCAN, half a hole": 538.12, "LAK, whole hole": 538.05}}, "absorption_with_the_defect": {"cross-section_in_Mb_at_every_0.5_eV_from_528_eV": {"r²SCAN, whole hole": "0.00 0.00 0.00 0.00 0.00 0.00 0.00 0.02 0.06 0.15 0.35 0.63 0.88 0.89 0.75 0.77 0.87 0.98 1.04 1.07 1.06 1.01 0.84 0.70 0.72 0.73 0.61 0.48 0.38 0.34 0.32 0.33 0.36 0.34 0.28 0.27 0.32 0.38 0.39 0.39 0.41", "r²SCAN, half a hole": "0.00 0.00 0.00 0.00 0.00 0.00 0.01 0.03 0.08 0.18 0.33 0.58 0.76 0.69 0.65 0.61 0.56 0.66 0.87 1.05 1.19 1.23 1.12 1.07 1.13 1.08 0.92 0.72 0.57 0.49 0.44 0.44 0.45 0.39 0.33 0.34 0.40 0.43 0.43 0.44 0.47", "LAK, whole hole": "0.00 0.00 0.00 0.00 0.00 0.00 0.00 0.02 0.06 0.13 0.30 0.56 0.83 0.95 0.83 0.81 0.89 0.95 0.99 1.06 1.05 1.00 0.83 0.67 0.65 0.70 0.63 0.52 0.41 0.34 0.32 0.32 0.34 0.35 0.30 0.27 0.30 0.36 0.39 0.38 0.39"}, "peaks_in_eV_(and_Mb)": {"r²SCAN, whole hole": "534.2 (0.92), 537.5 (1.07), 540.3 (0.74), 544.1 (0.36)", "r²SCAN, half a hole": "534.0 (0.76), 538.3 (1.23), 540.1 (1.13)", "LAK, whole hole": "534.4 (0.95), 537.7 (1.07), 540.5 (0.70), 544.3 (0.35)"}, "edge_eV": {"r²SCAN, whole hole": 532.79, "r²SCAN, half a hole": 532.76, "LAK, whole hole": 532.89}, "mean_energy_eV": {"r²SCAN, whole hole": 538.93, "r²SCAN, half a hole": 539.52, "LAK, whole hole": 538.94}}, "change_from_the_perfect_film_eV": {"edge": {"r²SCAN, whole hole": 1.68, "r²SCAN, half a hole": 1.86, "LAK, whole hole": 1.81}, "mean energy": {"r²SCAN, whole hole": 0.88, "r²SCAN, half a hole": 1.4, "LAK, whole hole": 0.89}}, "run_times": ["r²SCAN ground state, with core levels and field gradients, in VASP, 2 runs (180 to 181 atoms): 853 to 885 s each on 16 vCPUs (AMD EPYC).", "r²SCAN single point with a core hole, and its absorption at that density, in VASP, 2 runs (180 to 181 atoms): 2,077 to 3,095 s each on 16 vCPUs (AMD EPYC).", "r²SCAN single point with half a core hole, and its absorption at that density, in VASP, 2 runs (180 to 181 atoms): 1,812 to 1,946 s each on 16 vCPUs (AMD EPYC).", "LAK single point with a core hole, and its absorption at that density, in VASP, 2 runs (180 to 181 atoms): 2,774 to 3,674 s each on 16 vCPUs (AMD EPYC).", "LAK ground state, with core levels and field gradients, in VASP, 2 runs (180 to 181 atoms): 806 to 1,062 s each on 16 vCPUs (AMD EPYC)."]}